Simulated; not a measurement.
{"material": "amorphous SiO₂/largely crystalline HfO₂ with an oxide layer of 50% Ba and 50% V", "family": "dipole layers between amorphous silica and largely crystalline hafnia", "design": {"dopant": "Ba", "codopant": "V", "share": 50}, "added_cations_1e14_per_cm2": {"Ba": 3.63, "V": 3.63}, "method": "Learned potentials made this structure. NEP89 quenched the two films, and PET-MAD relaxed them, and then, with every mass set to 25 u, melted the middle of the stack at 5000 K, held it at 3200 K for 4.5 ps, cooled it to 1400 K in 9 ps and then to 100 K, and relaxed it. r²SCAN at 500 eV (PAW, Γ point, dipole correction) then relaxed it for up to 12 steps, towards 0.12 eV/Å. Atoms tagged 0 stayed where the potentials put them, and those tagged 2 moved as one body. The undoped stacks' and crystalline oxides' values were calculated beforehand in the DFT code, with the same PAW files. A threshold shift is the vacuum step of a blank, which is the same stack with a layer of HfO₂, less this stack's.", "check_against_measurements": "This method missed its check: for six elements, differences between mean shifts were 0.32 V off, where 0.25 was allowed and predicting no change gives 0.44. That supports a large change's direction, and not its size. The other quantities are unchecked. No measured shift was compared for Ba. No measured shift was compared for V.", "limits": "There is no silicon channel, gate metal or fixed charge, and the layer was put at the interface by hand. The potentials have no explicit long-range electrostatics. PET-MAD's energies favour large dipoles more than r²SCAN's do, so it probably exaggerates differences between layers. The slab's free faces can set its gap. The melt's height is fixed by an assumed volume for each oxide, which the added thickness mostly repeats.", "note": "This is one small glass. Its step scatters from glass to glass by 0.6 to 1.2 V, depending on the layer, so only the mean of many is a prediction. A state's shares are as the DFT code divides it among the atoms, and another division would give other shares.", "zero_of_the_shifts": "The blank only adds HfO₂ to HfO₂, which should shift nothing, yet its vacuum step lies 0.26 ± 0.05 V from that of the stack with no layer, for an unknown cause. So the zero of these shifts is unsure by about that much, and those from the blank were mostly more negative than the measured ones.", "threshold_shift_of_all_cells_V": {"mean": -0.621, "standard_error": 0.083, "cells": 127, "mean_from_the_stack_with_no_layer": -0.362}, "r2SCAN": {"vacuum_step_hafnia_less_silica_eV": 0.15, "slab_gap_eV": 2.043, "highest_filled_state_shares": {"O": 0.95, "Si": 0.0, "Hf": 0.05, "Ba": 0.0, "V": 0.0}, "lowest_empty_state_shares": {"O": 0.26, "Si": 0.0, "Hf": 0.02, "Ba": 0.01, "V": 0.71}, "threshold_shift_V": -1.975, "largest_force_left_eV_per_angstrom": 0.045, "dopants": {"Ba": {"effective_coordination_number": 4.98, "oxygen_bond_angstrom": 2.698, "share_of_its_oxygens_on_Si": 0.43, "share_of_its_oxygens_on_Hf": 0.38}, "V": {"effective_coordination_number": 3.82, "oxygen_bond_angstrom": 1.723, "share_of_its_oxygens_on_Si": 0.07, "share_of_its_oxygens_on_Hf": 0.5}}, "Si_O_Si_bridges": 46, "oxygens_on_one_Si": 4, "O_O_bonds": 0}, "structure_from_the_learned_potentials": {"cell_angstrom": [10.5, 10.5, 30.0], "elements": "O Si O O O O O O Si Si O O O Si O O O Si O O Si O O O Si Si O Si Si Si Si O O O O O O Si Si O Si O Si O O O O O Si Si O O O Si O O O Si O O Si O Si O O Si Si O O O O O Hf O O O Hf O O O O O O O O O Hf O Hf O O O O O O O Hf O O O O O Hf O Hf O O O Hf O Hf Hf Hf O O O Hf O Hf Hf O O O Hf Hf O Hf O Hf O O Hf O O O Hf O Hf Hf Hf O Hf O O Ba O Ba O V O O O O O O O O Ba O Ba O V O V O V", "tags": "1100001100011111010100011011000110001000100101011100010010010101011010002121112222112222121221221112211112122222121211112112212221221111121221111111111111111111111111", "positions_angstrom": [[10.298, 4.227, 12.096], [0.727, 1.196, 9.37], [7.84, 9.416, 5.791], [8.157, 5.403, 7.58], [1.144, 0.239, 6.038], [3.814, 4.537, 5.778], [6.584, 9.331, 10.733], [6.496, 1.091, 9.914], [5.002, 1.686, 6.313], [2.759, 5.348, 6.741], [5.724, 2.92, 5.567], [4.234, 1.709, 12.077], [4.252, 9.991, 9.786], [4.064, 0.505, 13.133], [5.635, 6.794, 12.521], [4.991, 4.26, 12.213], [7.448, 3.324, 9.089], [9.175, 5.301, 11.495], [1.737, 1.59, 8.16], [2.642, 10.212, 12.803], [8.158, 5.497, 5.953], [0.932, 2.723, 5.84], [3.029, 6.828, 6.159], [9.276, 5.126, 9.887], [9.478, 8.437, 11.891], [9.995, 9.21, 8.843], [9.651, 8.626, 10.3], [0.87, 3.06, 11.632], [6.322, 9.556, 6.357], [4.019, 7.942, 6.775], [8.679, 4.283, 8.631], [5.386, 5.818, 10.122], [9.58, 6.795, 12.096], [1.177, 5.092, 6.64], [6.14, 9.698, 7.975], [0.122, 8.522, 5.795], [0.833, 1.695, 12.584], [4.744, 5.787, 8.637], [5.435, 4.437, 6.022], [9.903, 0.354, 8.893], [5.945, 5.487, 11.689], [5.652, 0.36, 5.697], [0.051, 3.935, 6.418], [7.564, 5.084, 11.837], [9.838, 3.474, 7.812], [4.787, 3.155, 9.963], [8.956, 8.503, 7.831], [1.394, 0.206, 10.523], [1.197, 0.154, 12.142], [6.066, 2.457, 9.208], [4.578, 7.365, 8.212], [5.369, 8.294, 5.943], [9.338, 4.465, 5.464], [6.856, 10.013, 12.218], [8.583, 6.984, 5.553], [2.973, 9.179, 6.684], [0.348, 2.552, 10.176], [1.333, 9.26, 6.642], [5.412, 1.902, 7.858], [2.453, 3.542, 11.487], [9.041, 8.372, 6.209], [5.25, 9.863, 12.922], [1.845, 1.586, 6.54], [8.082, 8.868, 12.641], [5.596, 4.886, 7.584], [4.07, 3.17, 11.431], [5.796, 10.158, 9.513], [3.397, 1.702, 6.13], [0.18, 9.405, 12.53], [3.217, 5.222, 8.324], [0.969, 8.95, 8.198], [6.674, 5.241, 5.323], [6.518, 7.719, 24.25], [4.198, 0.654, 19.161], [10.474, 5.981, 24.624], [6.101, 9.309, 16.1], [8.149, 9.551, 19.368], [9.344, 2.515, 21.027], [2.416, 9.477, 24.671], [5.221, 9.468, 24.62], [2.735, 4.221, 22.847], [0.016, 4.232, 22.66], [4.174, 9.442, 21.033], [9.436, 0.701, 19.043], [2.417, 5.971, 24.665], [7.991, 0.722, 22.86], [6.517, 0.72, 24.247], [7.663, 9.473, 24.677], [0.282, 4.267, 20.529], [0.022, 0.724, 22.664], [4.089, 5.89, 21.022], [10.467, 2.484, 24.614], [2.741, 0.722, 22.856], [1.422, 6.005, 20.669], [5.272, 7.714, 22.662], [7.994, 7.726, 22.866], [2.962, 9.418, 19.402], [5.556, 3.937, 15.675], [9.546, 8.219, 18.768], [5.264, 4.218, 22.654], [2.411, 2.476, 24.666], [0.028, 5.3, 16.701], [5.582, 0.747, 20.546], [9.355, 9.462, 21.038], [2.815, 2.286, 19.319], [0.024, 7.738, 22.671], [1.402, 9.371, 20.793], [7.988, 4.228, 22.854], [3.855, 5.971, 23.137], [7.658, 2.473, 24.666], [9.106, 5.976, 23.15], [1.267, 4.225, 24.244], [2.865, 5.972, 19.252], [5.27, 0.715, 22.659], [1.7, 7.73, 18.875], [5.22, 5.964, 24.616], [5.636, 7.704, 20.562], [6.72, 9.462, 20.858], [0.142, 7.666, 20.442], [5.88, 4.922, 17.211], [5.216, 2.472, 24.613], [6.628, 5.991, 20.367], [4.221, 7.617, 19.148], [1.273, 7.726, 24.254], [1.268, 0.725, 24.248], [1.341, 2.364, 20.752], [3.857, 9.472, 23.142], [7.663, 5.97, 24.675], [9.101, 2.477, 23.14], [6.649, 2.616, 20.662], [10.473, 9.484, 24.635], [3.851, 2.472, 23.136], [4.108, 2.545, 20.925], [2.702, 5.776, 17.087], [6.51, 8.434, 18.583], [8.189, 2.368, 19.365], [9.623, 3.892, 18.81], [6.513, 4.221, 24.242], [0.321, 0.611, 20.548], [9.11, 9.477, 23.154], [2.742, 7.724, 22.859], [5.543, 4.366, 20.593], [7.826, 5.658, 16.652], [9.494, 5.96, 21.0], [3.779, 8.139, 11.169], [1.915, 4.13, 19.123], [0.951, 8.668, 16.655], [1.477, 0.935, 15.693], [8.993, 4.443, 17.147], [4.006, 1.204, 14.597], [5.293, 6.857, 16.606], [1.524, 6.504, 14.853], [3.196, 2.302, 17.198], [7.231, 3.659, 18.091], [3.65, 9.188, 17.293], [2.033, 3.654, 15.163], [4.588, 4.537, 18.794], [6.724, 1.792, 15.177], [1.703, 0.562, 18.953], [6.964, 7.213, 14.628], [7.326, 0.884, 12.805], [5.253, 8.47, 17.271], [6.962, 0.743, 18.966], [1.62, 5.259, 15.914], [8.955, 3.195, 16.114], [2.665, 2.034, 15.651]]}, "structure_after_r2SCAN": {"cell_angstrom": [10.5, 10.5, 30.0], "elements": "O Si O O O O O O Si Si O O O Si O O O Si O O Si O O O Si Si O Si Si Si Si O O O O O O Si Si O Si O Si O O O O O Si Si O O O Si O O O Si O O Si O Si O O Si Si O O O O O Hf O O O Hf O O O O O O O O O Hf O Hf O O O O O O O Hf O O O O O Hf O Hf O O O Hf O Hf Hf Hf O O O Hf O Hf Hf O O O Hf Hf O Hf O Hf O O Hf O O O Hf O Hf Hf Hf O Hf O O Ba O Ba O V O O O O O O O O Ba O Ba O V O V O V", "tags": "1100001100011111010100011011000110001000100101011100010010010101011010002121112222112222121221221112211112122222121211112112212221221111121221111111111111111111111111", "positions_angstrom": [[10.355, 4.152, 12.104], [0.746, 1.174, 9.376], [7.84, 9.416, 5.791], [8.157, 5.403, 7.58], [1.144, 0.239, 6.038], [3.814, 4.537, 5.778], [6.869, 9.305, 10.63], [6.465, 1.076, 9.928], [5.002, 1.686, 6.313], [2.759, 5.348, 6.741], [5.724, 2.92, 5.567], [4.309, 1.654, 11.991], [4.37, 9.806, 9.916], [4.274, 0.394, 12.981], [5.768, 6.746, 12.498], [5.045, 4.234, 12.181], [7.448, 3.324, 9.089], [9.265, 5.226, 11.477], [1.737, 1.59, 8.16], [2.792, 10.158, 12.725], [8.158, 5.497, 5.953], [0.932, 2.723, 5.84], [3.029, 6.828, 6.159], [9.337, 5.094, 9.87], [9.627, 8.353, 11.863], [9.995, 9.21, 8.843], [9.768, 8.548, 10.278], [0.937, 2.99, 11.65], [6.322, 9.556, 6.357], [4.019, 7.942, 6.775], [8.679, 4.283, 8.631], [5.424, 5.793, 10.104], [9.738, 6.706, 12.07], [1.177, 5.092, 6.64], [6.14, 9.698, 7.975], [0.122, 8.522, 5.795], [0.926, 1.612, 12.574], [4.744, 5.787, 8.637], [5.435, 4.437, 6.022], [9.903, 0.354, 8.893], [6.016, 5.439, 11.656], [5.652, 0.36, 5.697], [0.051, 3.935, 6.418], [7.649, 5.041, 11.814], [9.838, 3.474, 7.812], [4.793, 3.162, 9.934], [8.956, 8.503, 7.831], [1.451, 0.173, 10.482], [1.331, 0.092, 12.107], [6.069, 2.438, 9.209], [4.578, 7.365, 8.212], [5.369, 8.294, 5.943], [9.338, 4.465, 5.464], [7.025, 9.876, 12.175], [8.583, 6.984, 5.553], [2.973, 9.179, 6.684], [0.39, 2.522, 10.192], [1.333, 9.26, 6.642], [5.412, 1.902, 7.858], [2.504, 3.504, 11.492], [9.041, 8.372, 6.209], [5.39, 9.722, 12.717], [1.845, 1.586, 6.54], [8.229, 8.725, 12.604], [5.596, 4.886, 7.584], [4.118, 3.137, 11.421], [5.876, 10.082, 9.551], [3.397, 1.702, 6.13], [0.34, 9.311, 12.487], [3.217, 5.222, 8.324], [0.969, 8.95, 8.198], [6.674, 5.241, 5.323], [7.261, 7.356, 23.975], [4.909, 0.328, 18.881], [11.217, 5.618, 24.349], [6.752, 8.889, 15.802], [8.865, 9.188, 19.093], [10.075, 2.149, 20.733], [3.159, 9.114, 24.396], [5.964, 9.105, 24.345], [3.477, 3.858, 22.572], [0.758, 3.869, 22.385], [4.918, 9.088, 20.746], [10.145, 0.337, 18.757], [3.159, 5.608, 24.39], [8.733, 0.359, 22.584], [7.259, 0.357, 23.972], [8.405, 9.11, 24.402], [0.969, 3.929, 20.262], [0.764, 0.361, 22.388], [4.825, 5.54, 20.743], [11.209, 2.121, 24.339], [3.483, 0.359, 22.581], [2.146, 5.664, 20.434], [6.014, 7.351, 22.387], [8.736, 7.364, 22.591], [3.674, 9.08, 19.162], [6.131, 3.576, 15.47], [10.262, 7.876, 18.476], [6.007, 3.855, 22.379], [3.153, 2.113, 24.391], [0.613, 4.954, 16.393], [6.298, 0.377, 20.271], [10.084, 9.101, 20.751], [3.515, 1.965, 19.097], [0.766, 7.375, 22.396], [2.131, 9.032, 20.542], [8.73, 3.865, 22.579], [4.597, 5.608, 22.862], [8.4, 2.11, 24.39], [9.848, 5.614, 22.875], [2.01, 3.862, 23.969], [3.552, 5.621, 19.006], [6.012, 0.352, 22.384], [2.407, 7.393, 18.639], [5.962, 5.601, 24.341], [6.351, 7.324, 20.285], [7.45, 9.088, 20.576], [0.866, 7.318, 20.178], [6.517, 4.543, 16.992], [5.958, 2.109, 24.338], [7.325, 5.607, 20.003], [4.931, 7.26, 18.861], [2.015, 7.364, 23.979], [2.01, 0.362, 23.973], [2.067, 2.009, 20.508], [4.599, 9.109, 22.867], [8.405, 5.606, 24.4], [9.843, 2.114, 22.865], [7.373, 2.238, 20.387], [11.215, 9.122, 24.36], [4.594, 2.109, 22.861], [4.842, 2.191, 20.666], [3.286, 5.458, 16.835], [7.198, 8.085, 18.289], [8.897, 1.994, 19.091], [10.271, 3.539, 18.519], [7.255, 3.858, 23.967], [1.034, 0.264, 20.28], [9.852, 9.114, 22.879], [3.484, 7.361, 22.584], [6.252, 3.984, 20.332], [8.436, 5.266, 16.396], [10.215, 5.604, 20.701], [3.803, 7.956, 11.318], [2.566, 3.794, 18.877], [1.599, 8.486, 16.505], [1.873, 0.733, 15.579], [9.608, 4.044, 16.872], [4.379, 0.97, 14.48], [5.905, 6.47, 16.384], [2.105, 6.306, 14.61], [3.748, 2.051, 16.979], [7.867, 3.23, 17.8], [4.325, 8.842, 17.044], [2.545, 3.411, 14.873], [5.224, 4.117, 18.552], [7.112, 1.28, 15.377], [2.412, 0.212, 18.692], [7.504, 6.769, 14.414], [7.491, 0.717, 12.824], [5.907, 8.088, 17.027], [7.661, 0.372, 18.655], [2.195, 5.024, 15.643], [9.565, 2.79, 15.852], [3.082, 1.816, 15.488]]}, "run_times": ["melt and quench of 2 cells with the learned potential PET-MAD, 64 runs (166 atoms): 2,913 to 5,235 s each on 4 vCPUs (AMD EPYC, Intel Xeon).", "r²SCAN relaxation, 128 runs (166 atoms): 122 to 1,188 s each on 16 vCPUs (AMD EPYC, Intel Xeon).", "HSE06 single point, 4 runs (166 atoms): 581 to 1,053 s each on 16 vCPUs (AMD EPYC)."]}